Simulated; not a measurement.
{"formula": "La3P2S", "space_group": "Immm", "property": "electric field gradients and quadrupole couplings", "method": {"name": "r²SCAN+rVV10", "program": "dft", "known_error": "In our tests on 74 crystals, 83 quadrupole couplings of various elements lay typically 10% from the measured ones, and within 25% four times in five, though small ones can be far off."}, "notes": ["The gradients are for atoms at rest. Vzz is the tensor's principal value of largest size. A coupling is the size of eQVzz/h, for the isotope's tabulated quadrupole moment Q (Stone, IAEA, INDC(NDS)-0833, 2021). A site's number counts its element's sites in the structure's order."], "caution": "Some of these results are doubtful; see the notes after them.", "structure": {"cell": {"a": 4.236, "b": 5.984, "c": 12.703}, "sites": [["La", "2a", 0, 0, 0], ["La", "4i", 0, 0, 0.3305], ["P", "4j", 0.5, 0, 0.1662], ["S", "2d", 0.5, 0, 0.5]], "relaxed_in": "r²SCAN+rVV10", "starting_structure": "a calculated one from the Alexandria database"}, "values": {"sites": {"La1": {"Vzz_1e21_V_per_m2": 8.64, "asymmetry": 0.03, "Vzz_axis": "along b (towards a neighbouring S)", "isotope": "139La", "quadrupole_coupling_size_MHz": 43.0, "highest_NQR_line_MHz": 9.22}, "La2": {"Vzz_1e21_V_per_m2": -4.7, "asymmetry": 0.16, "Vzz_axis": "along b (towards a neighbouring P)", "isotope": "139La", "quadrupole_coupling_size_MHz": 23.4, "highest_NQR_line_MHz": 5.0}, "P": {"Vzz_1e21_V_per_m2": -0.28, "asymmetry": 0.95}, "S": {"Vzz_1e21_V_per_m2": 0.5, "asymmetry": 0.45, "isotope": "33S", "quadrupole_coupling_size_MHz": 0.841, "highest_NQR_line_MHz": 0.435}}}, "ground_state": {"method": "r²SCAN+rVV10", "program": "dft", "energy_above_hull_meV_per_atom": 0, "magnetic_order": "none"}, "notes_on_the_results": {"notes": ["At P and S, a coarser mesh of k-points may change the gradient by up to a quarter, or by 0.04 × 10²¹ V/m² where it is small.", "Where the asymmetry is near 1, Vzz's sign and axis say little."]}, "run_times": {"this_property": ["r²SCAN+rVV10 single point with electric field gradients, 2 runs (6 atoms): 8 s (1,125 k-points) and 13 s (2,560 k-points) on 16 vCPUs (AMD EPYC)."]}}